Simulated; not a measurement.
{"formula": "Nb3SnH2", "space_group": "Ama2", "property": "electric field gradients and quadrupole couplings", "method": {"name": "r²SCAN", "program": "dft", "known_error": "In our tests on 74 crystals, 83 quadrupole couplings of various elements lay typically 10% from the measured ones, and within 25% four times in five, though small ones can be far off."}, "notes": ["The gradients are for atoms at rest. Vzz is the tensor's principal value of largest size. A coupling is the size of eQVzz/h, for the isotope's tabulated quadrupole moment Q (Stone, IAEA, INDC(NDS)-0833, 2021). A site's number counts its element's sites in the structure's order.", "Spin–orbit coupling is left out, which can move the gradients at and beside Sn. In our tests it moved some heavy elements' by next to nothing, and Bi's in Bi₂Se₃ by over half.", "Our tests had no ²H."], "caution": "Some of these results are doubtful; see the notes after them.", "values": {"sites": {"Nb1": {"Vzz_1e21_V_per_m2": -4.75, "asymmetry": 0.3, "Vzz_axis": "at 55° to the line to its nearest atom, an H", "isotope": "93Nb", "quadrupole_coupling_size_MHz": 36.8, "highest_NQR_line_MHz": 6.08}, "Nb2": {"Vzz_1e21_V_per_m2": -5.35, "asymmetry": 0.04, "Vzz_axis": "at 45° to the line to its nearest atom, an H", "isotope": "93Nb", "quadrupole_coupling_size_MHz": 41.4, "highest_NQR_line_MHz": 6.9}, "Nb3": {"Vzz_1e21_V_per_m2": -5.41, "asymmetry": 0.01, "Vzz_axis": "at 45° to the line to its nearest atom, an H", "isotope": "93Nb", "quadrupole_coupling_size_MHz": 41.9, "highest_NQR_line_MHz": 6.98}, "Sn": {"Vzz_1e21_V_per_m2": 1.68, "asymmetry": 0.16}, "H1": {"Vzz_1e21_V_per_m2": 0.45, "asymmetry": 0.04, "isotope": "2H", "quadrupole_coupling_size_MHz": 0.031, "highest_NQR_line_MHz": 0.024}, "H2": {"Vzz_1e21_V_per_m2": 0.47, "asymmetry": 0.06, "isotope": "2H", "quadrupole_coupling_size_MHz": 0.033, "highest_NQR_line_MHz": 0.025}}}, "structure": {"cell": {"a": 5.432, "b": 7.676, "c": 7.656}, "sites": [["Nb", "4a", 0, 0, 0], ["Nb", "4b", 0.25, 0.1226, 0.3595], ["Nb", "4b", 0.25, 0.3704, 0.1144], ["Sn", "4b", 0.25, 0.2477, 0.742], ["H", "4a", 0, 0, 0.49], ["H", "4b", 0.25, 0.3753, 0.3682]], "relaxed_in": "r²SCAN", "starting_structure": "a calculated one from the Materials Project"}, "ground_state": {"method": "r²SCAN", "program": "dft", "energy_above_hull_meV_per_atom": 10, "magnetic_order": "none"}, "notes_on_the_results": {"notes": ["By Löwdin's projections, Nb1's d orbitals hold 4.40 electrons, and dxy + dx²−y² − (dxz + dyz)/2 − dz² is −0.13, with z along the axis of Vzz; Nb2's d orbitals hold 4.41 electrons, and dxy + dx²−y² − (dxz + dyz)/2 − dz² is −0.11, with z along the axis of Vzz; Nb3's d orbitals hold 4.44 electrons, and dxy + dx²−y² − (dxz + dyz)/2 − dz² is −0.11, with z along the axis of Vzz. These counts move charge from anions to cations, so they compare only between sites with like neighbours, and to about 0.03 electron. A positive imbalance makes Vzz more positive, but uneven p orbitals, which aren't counted, often outweigh it.", "At Sn, H1 and H2, a coarser mesh of k-points may change the gradient by up to a quarter, or by 0.04 × 10²¹ V/m² where it is small.", "The remaining notes are on the crystal's structure and ground state.", "The crystal lies 10 meV per atom above another structure of this formula, one from our own calculations in space group P4_2/mmc."]}, "run_times": {"this_property": ["r²SCAN single point with electric field gradients, 2 runs (12 atoms): 14 s (600 k-points) and 37 s (1,152 k-points) on 16 vCPUs (Intel Xeon).", "r²SCAN single point (12 atoms, 600 k-points): 20 s on 16 vCPUs (Intel Xeon).", "Together these used 19 vCPU-minutes."]}}